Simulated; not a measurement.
{"formula": "VN", "space_group": "I4_1md", "property": "Raman spectrum", "method": {"name": "harmonic modes at Γ, from force constants, Born charges and Raman tensors by perturbation theory in r²SCAN, with Placzek's formula for a powder's areas at 532 nm and 300 K, off resonance", "program": "The DFT code, with our own scripts for the modes, their symmetries and their areas", "known_error": "In our tests on 40 insulators, half of 110 measured Raman lines were met within 1.4%, and nine in ten within 7%."}, "notes": ["Strongest means of largest area. Widths aren't calculated, and a narrow line may stand taller.", "Only a few kinds of bond are examined in naming a mode's motion, so it may also stretch others.", "Polar modes are given at their transverse frequencies, with only the Raman area that is scattered within about 15 cm⁻¹ of those. Their longitudinal and oblique waves scatter at other frequencies, and are left out of the lines, the total and the shares.", "Stability away from Γ wasn't calculated."], "caution": "Some of these results are doubtful; see the notes after them.", "structure": {"cell": {"a": 2.672, "c": 9.495}, "sites": [["V", "4a", 0, 0, 0], ["N", "4a", 0, 0, 0.4177]], "relaxed_in": "r²SCAN", "starting_structure": "a guess, made by putting other elements into a known structure and scaling its cell"}, "values": {"lines_allowed_by_symmetry": 6, "strongest_line_cm-1": null, "strongest_line_percent_of_area": null, "strongest_line_efficiency_1e-9_per_cm_per_sr": null, "total_efficiency_1e-9_per_cm_per_sr": null, "lines": [{"frequency_cm-1": 297, "symmetry": "E", "area_percent_of_strongest": null, "kinetic_energy_and_motion": "V 91%"}, {"frequency_cm-1": 474, "symmetry": "B1", "area_percent_of_strongest": null, "kinetic_energy_and_motion": "V 96%"}, {"frequency_cm-1": 556, "symmetry": "E", "area_percent_of_strongest": null, "kinetic_energy_and_motion": "N 88%; stretches V–N"}, {"frequency_cm-1": 578, "symmetry": "E", "area_percent_of_strongest": null, "kinetic_energy_and_motion": "N 82%, V 18%; stretches V–N"}, {"frequency_cm-1": 608, "symmetry": "A1", "area_percent_of_strongest": null, "kinetic_energy_and_motion": "N 78%, V 22%; stretches V–N"}, {"frequency_cm-1": 687, "symmetry": "B1", "area_percent_of_strongest": null, "kinetic_energy_and_motion": "N 96%"}], "optical_modes_by_where_symmetry_allows_them": {"Raman": "2B1", "Raman and infrared": "A1 + 3E"}, "mean_electronic_permittivity": null}, "ground_state": {"method": "r²SCAN", "program": "dft", "energy_above_hull_meV_per_atom": 26, "magnetic_order": "none"}, "notes_on_the_results": {"notes": ["In r²SCAN the crystal has almost no gap, so any laser would be in resonance.", "In r²SCAN the gap is only 0.10 eV, just under our limit of 0.1 eV, below which the response to a field may not be converged.", "In r²SCAN the least direct gap is only 0.19 eV, under our limit of 0.7 eV, below which a response of third order depends strongly on the gap, and may not be converged. So the lines' areas, the permittivity and any longitudinal frequency are unsettled, and nothing that rests on them counts as a value.", "By the unsettled areas, the line of largest area, at 687 cm⁻¹ and of symmetry B1, has an efficiency of 70013 × 10⁻⁹ per cm and steradian, and 59% of the area of all the transverse lines. Together, they have 117984 × 10⁻⁹ per cm and steradian.", "In the vibration at 687 cm⁻¹, with the largest move of an atom taken as 0.1 Å, the first-order changes of length include −0.07 to +0.07 Å for V–N (2.04 to 2.08 Å long, and changing most at 2.08).", "With a least direct gap of only 0.19 eV in r²SCAN, the Raman strengths are rough, and in our test a gap of 1.2 eV gave ZnO the wrong strongest line. They grow fast as a gap narrows, so any error in the gap shows in them, and a laser of 2.33 eV that is near the real gap, or above it, gives other strengths, by resonance.", "The remaining notes are on the crystal's structure and ground state.", "The crystal lies 26 meV per atom above another structure of this formula, one from the Materials Project in space group P-6m2.", "In r²SCAN, a gap as narrow as this crystal's is often half the real one, or less."]}, "run_times": {"this_property": ["r²SCAN DFPT Γ-point phonons with their ground state (4 atoms, 6,561 k-points): 14 min on 16 vCPUs (Intel Xeon).", "r²SCAN DFPT Γ-point phonons, permittivity and Born charges with their ground state (4 atoms, 1,125 k-points, further k-points of its own for the field's response): 20 s on 16 vCPUs (AMD EPYC).", "r²SCAN DFPT Raman tensors and χ⁽²⁾ with their ground state (4 atoms, 243 k-points, 1,944-point k-mesh for the density and further k-points of its own for the field's response): 1.8 min on 16 vCPUs (Intel Xeon).", "Together these used 4.2 vCPU-hours."]}}